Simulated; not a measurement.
{"formula": "SrNb2V2O11", "space_group": "Cm", "property": "orbital make-up of the electronic states", "method": {"name": "r²SCAN, with Löwdin's projections of the states", "program": "our DFT code", "known_error": "In our tests on 61 crystals, our DFT code and VASP agreed within 0.05 eV on a centre and 1 point on a share nine times in ten, but another choice of orbitals often changes a share by 10 to 60% of itself, and typically moves a centre by 0.1 eV, or by 0.3 for an early metal's d and 0.7 for a metal's p."}, "notes": ["Our DFT code projects the states on free atoms' orbitals, made orthogonal by Löwdin's method, and our own script averages over energy, so counts and shares are approximate.", "A shell's centre is the mean energy of the middle 80% of its filled states, over all its element's atoms, and its marks are the means around their 10% and 90% points. Its count includes its share of the bonds, so a formally empty shell has one too.", "What a shell has below the lowest energy that is counted, as in the 2s bands of N, O and F, is left out, so its count can be short.", "Energies are from the valence-band top, and states are counted down to −12 eV. A shell may have gaps between its marks, so its centre is a mean and needn't be a level. Weight in a distant band can pull a mark far out, and the centre too.", "The shares of the highest filled and the lowest empty state are means over any states that are degenerate with them. Those within 0.3 eV can differ, since a flatter band nearby can outweigh that state.", "The rest of the states lies in shells that aren't named, such as most elements' outer s, or in no orbital, as between the atoms. Most metals' empty p shells aren't projected on, so their neighbours' counts and shares take in part of that weight.", "The empty d shell of Sr is projected on for the shares, and not for the counts.", "The d shell of Sr is wide enough to take in part of the neighbours' states, so its weight in the filled states can be too high.", "The remaining notes are on the crystal's structure and ground state.", "In our tests on thirteen oxides of pentavalent V, the gap in r²SCAN was from 13% narrower than the measured one to 30% wider, and more often wider."], "structure": {"cell": {"a": 9.524, "b": 5.552, "c": 9.503, "beta": 109.21}, "sites": [["Sr", "2a", 0, 0, 0], ["Nb", "2a", 0.0863, 0, 0.3896], ["Nb", "2a", 0.827, 0, 0.6116], ["V", "2a", 0.366, 0, 0.1851], ["V", "2a", 0.5735, 0, 0.8156], ["O", "2a", 0.2328, 0, 0.2717], ["O", "2a", 0.2718, 0, 1.0065], ["O", "2a", 0.5984, 0, -0.0058], ["O", "2a", 0.7466, 0, 0.7897], ["O", "2a", 0.9266, 0, 0.4685], ["O", "4b", 0.1918, 0.2505, 0.5165], ["O", "4b", 0.4746, 0.2593, 0.2262], ["O", "4b", 0.4743, 0.2592, 0.7444]], "relaxed_in": "r²SCAN", "starting_structure": "a calculated one from the Open Quantum Materials Database"}, "values": {"filled_shells": {"Nb 4d": {"electrons_per_atom": 2.4, "centre_eV": -3.73, "lower_mark_eV": -5.2, "upper_mark_eV": -2.0}, "V 3d": {"electrons_per_atom": 2.9, "centre_eV": -3.02, "lower_mark_eV": -4.3, "upper_mark_eV": -1.8}, "O 2p": {"electrons_per_atom": 4.8, "centre_eV": -2.13, "lower_mark_eV": -4.2, "upper_mark_eV": -0.5}}, "shares_within_0.3_eV_of_the_valence_band_top_percent": {"O 2p": 98, "V 3d": 1, "the rest": 1}, "shares_within_0.3_eV_of_the_conduction_band_bottom_percent": {"Nb 4d": 66, "V 3d": 22, "O 2p": 9, "the rest": 2}, "shares_of_the_highest_filled_state_percent": {"O 2p": 99, "Nb 4d": 1, "the rest": 1}, "shares_of_the_lowest_empty_state_percent": {"Nb 4d": 65, "V 3d": 27, "O 2p": 5, "Sr 4d": 1, "the rest": 2}}, "ground_state": {"method": "r²SCAN", "program": "our DFT code", "energy_above_hull_meV_per_atom": 0, "magnetic_order": "none"}, "run_times": {"this_property": ["Our DFT code, r²SCAN single point with density of states, 2 runs (16 atoms, 108 k-points, 1,008-point k-mesh for the density of states): 63 to 82 s each on 16 vCPUs (Intel Xeon).", "Of these, the runs added for the analysis of the shells used 17 vCPU-minutes.", "Of these, the runs added for the analysis of the band edges used 22 vCPU-minutes."]}}